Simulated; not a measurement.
{"formula": "PbO", "space_group": "Imm2", "property": "refractive index and optical absorption", "method": {"name": "r²SCAN+rVV10 by independent particles, moved to HSE06's gap, without excitons, local fields, phonons or spin–orbit coupling", "program": "dft", "known_error": "In our tests on 54 crystals with direct gaps over 1.2 eV, it missed the refractive index measured below the gap by 3% on average, while Abbe numbers were about a quarter too high, and absorption near the edge was often only half the measured."}, "notes": ["If p, d or f levels of Pb form a band edge, spin–orbit coupling mixes them, which can shrink the spread between polarisations.", "The onsets share the error of HSE06's gap. In our tests on 150 semiconductors to which it gave 1 to 4 eV, HSE06 missed the measured gap by 0.3 eV on average, and was up to about 1 eV too narrow in ionic ones.", "Coordinates of k are in the reciprocal axes of the conventional cell.", "The remaining notes are on the crystal's structure and ground state.", "The gap in r²SCAN+rVV10 is typically 20 to 30% too narrow, by our tests."], "caution": "The crystal's structure or ground state is in some doubt; see the notes after the results.", "structure": {"cell": {"a": 3.546, "b": 13.837, "c": 4.684}, "sites": [["Pb", "2a", 0, 0, 0], ["Pb", "4d", 0, 0.3434, -0.0018], ["O", "2b", 0, 0.5, 0.2117], ["O", "4d", 0, 0.1674, 0.8023]], "relaxed_in": "r²SCAN+rVV10", "starting_structure": "a calculated one from the Alexandria database"}, "values": {"refractive_index_at_long_wavelengths": 2.6, "electronic_permittivity": 6.77, "refractive_index_at_589_nm": 2.92, "refractive_index_at_589_nm_by_polarisation": {"along a": 2.97, "along b": 3.04, "along c": 2.76}, "birefringence_at_long_wavelengths": 0.156, "birefringence_at_589_nm": 0.287, "abbe_number": null, "onset_of_direct_absorption_at_1_per_μm_eV": 2.29, "onset_above_band_gap_eV": 0.45, "onset_of_direct_absorption_at_10_per_μm_eV": 2.63, "direct_absorption_at_589_nm_per_μm": 0, "efficiency_of_an_ideal_solar_cell_0.5_μm_thick_by_direct_absorption_percent": 12.7}, "measured": ["Measured on PbO (phase not stated): refractive index 2.51 (at 590 nm).", "Measured on PbO (tetragonal (litharge)): refractive index 2.665 (single crystal, at 670.8 nm, in the basal plane, 298 K).", "Measured on PbO (tetragonal (litharge)): refractive index 2.535 (single crystal, at 670.8 nm, along c, 298 K).", "Measured on PbO (litharge, P4/nmm): refractive index 2.61 (average index, visible).", "Measured on PbO (litharge, P4/nmm): refractive index 2.665 (at 671 nm, in the basal plane, lithium line).", "Measured on PbO (litharge, P4/nmm): refractive index 2.535 (at 671 nm, along c, lithium line).", "Measured on PbO (phase not stated): refractive index 2.61.", "Measured on PbO (litharge, P4/nmm): refractive index 2.535 (at 589 nm, along c).", "Measured on PbO (phase not stated): size of the birefringence 0.13.", "Measured on PbO (massicot, Pbcm): size of the birefringence 0.2."], "ground_state": {"method": "r²SCAN+rVV10", "program": "dft", "energy_above_hull_meV_per_atom": 109, "magnetic_order": "none"}, "notes_on_the_results": {"notes": ["Every transition is moved up by 0.48 eV, which makes the least direct gap 2.27 eV, as in HSE06. The band gap in HSE06 is 1.84 eV, and without phonons nothing is absorbed between the two.", "The transition across r²SCAN+rVV10's least direct gap, at the zone-boundary point k = (0.5, 0.5, 0), is allowed: its Kane energy 2|p|²/m is 2.13 eV, as a mean over polarisations (2.1 along a, 4.2 along b and 0.00 along c).", "Some polarisation reaches 1 per μm at 2.27 eV, and at 2.42 eV all of them do, a spread of 0.15 eV. By axis, it is first reached at 2.29 eV along a, 2.27 eV along b and 2.42 eV along c.", "Up to 9 eV, the mean ε₂, smoothed by 0.1 eV, has peaks of 8.1 at 4.4 eV and 7.6 at 5.4 eV.", "The mean index rises by 0.3845 from 656 to 486 nm, for an Abbe number of 5.0, which doesn't count, since the crystal absorbs at or near those wavelengths.", "Sunlight (AM1.5G) offers 18.6 mA/cm² above the band gap of 1.84 eV, of which a film 500 nm thick on a mirror, with no reflection at its front, absorbs 9.1 by direct transitions. With only the radiative loss of a perfect absorber with that gap, a film's efficiency would be 12.7%. With so indirect a gap a real film also absorbs with a phonon's help, as silicon does, and could be far more efficient.", "Spin–orbit coupling, which is left out, narrows the band gap by 0.07 eV, but hardly changes the least direct one.", "The remaining notes are on the crystal's structure and ground state.", "The crystal lies 109 meV per atom above another structure of this formula, a measured one (COD 9012701) in space group P4/nmm."]}, "run_times": {"this_property": ["HSE06 single point with band energies (6 atoms, 120 k-points, bands at 2 k-points): 22 s on 16 vCPUs (Intel Xeon).", "r²SCAN+rVV10 single point with independent-particle optics (6 atoms, 128 k-points, 64-point k-mesh for the optics, 54 bands, k·p interpolation between the k-points): 39 s on 4 vCPUs (Intel Xeon).", "r²SCAN+rVV10 single point with independent-particle optics (6 atoms, 128 k-points, 1 k-point for the optics, 11 empty bands): 29 s on 4 vCPUs (Intel Xeon).", "Together these used 10 vCPU-minutes."]}}